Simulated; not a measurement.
{"formula": "CdSbP", "space_group": "C2", "property": "point defect", "of": {"defect": "N on P's site"}, "method": {"name": "HSE06 supercell at one k-point, with the atoms held where r²SCAN+rVV10 left them after a search in PBEsol, and corrected for its size", "program": "VASP 6.6.1, with our DFT code for the band gap and the permittivities, and pydefect 0.10.1 for the correction"}, "notes": ["Charges from +2 to −2 were calculated, in a supercell of 48 atoms whose images lie 11.5 Å apart. There, at one mean-value k-point, away from Γ, VASP relaxed 19 defect structures with PBEsol, and then, with r²SCAN+rVV10, the best at each charge that the defect held. A relaxation stops, often at its first step in the second functional, once it is predicted to gain under 4 meV more in the first or 8 meV in the second, and that gain is counted. One that runs out of steps may have up to 50 meV left. The size correction (after Kumagai and Oba) uses a static permittivity of 19 to 24 by axis.", "An electron that might trap itself beside it wasn't sought. Only the nearest neighbours are listed, so longer bonds may be left out."], "caution": "The crystal's structure or ground state is in some doubt; see the notes after the results.", "values": {"host_band_gap_eV": 0.71, "stable_charges": [0], "transition_levels": []}, "structure": {"cell": {"a": 4.75, "b": 11.494, "c": 6.212, "beta": 111.72}, "sites": [["Cd", "2a", 0, 0, 0], ["Cd", "2b", 0, 0.3053, 0.5], ["Sb", "4c", 0.0273, 0.6653, 0.7815], ["P", "4c", 0.1934, 0.358, 0.1681]], "relaxed_in": "r²SCAN+rVV10", "starting_structure": "a calculated one from the Alexandria database"}, "ground_state": {"method": "r²SCAN+rVV10", "program": "our DFT code", "energy_above_hull_meV_per_atom": 64, "magnetic_order": "none"}, "repeats": [{"of": "the study of a defect in HSE06", "report": ["Our DFT code repeated one HSE06 run for each charge that counts, on the structure that was picked from VASP's runs, with its own PAW files. Counting from the valence-band top, it has no level in the gap. VASP's values are in brackets. The gap, the step from the supercell's k-point to the true valence-band top and the permittivity weren't repeated. Our DFT code's orbitals weren't examined, so VASP's runs decide which states count.", "VASP finds no donor level, and the states that our DFT code repeated give none. VASP finds no acceptor level, and the states that our DFT code repeated give none."], "run_times": {"this_calculation": ["Our DFT code, HSE06 single point, 3 runs (48 atoms, 1 k-point): from 73 s to 3.7 min (spin-polarised, charged cell) on 16 vCPUs (Intel Xeon), summing to 6.3 min.", "pydefect, finite-size charge corrections: 3 s on 4 vCPUs (AMD EPYC).", "Our DFT code, r²SCAN+rVV10 single point with band energies (6 atoms, 180 k-points, bands at 26 k-points): 20 s on 4 vCPUs (Intel Xeon).", "Together these used 1.7 vCPU-hours."]}}], "notes_on_the_results": {"notes": ["VASP then ran HSE06 on two of the defect's structures and on the perfect cell, with the atoms held. Those are the states that were stable in r²SCAN or might become so, and the hybrid hasn't tested any other charge. The valence-band top is the perfect cell's highest level, moved by r²SCAN's step from its k-point to the true top, and the gap of 0.7 eV is HSE06's by our DFT code. These values leave out spin–orbit coupling, which hardly changes the ground state's gap.", "The defect is neutral at every Fermi level, with no level found in the gap. No positive state was found to be stable in the gap. No negative state was found to be stable in the gap.", "Counting from the valence-band top, the study from r²SCAN+rVV10's energies, in the same gap, has no level in the gap.", "At a charge of 0, it has 1 P at 1.73 Å, 1 Sb at 2.15 Å and 2 Cd at 2.45 to 2.51 Å, where P had 1 P at 2.21 Å, 1 Sb at 2.54 Å and 2 Cd at 2.62 to 2.65 Å, and lies 0.3 Å off the site.", "The remaining notes are on the crystal's structure and ground state.", "In r²SCAN+rVV10, a gap as narrow as this crystal's is often half the real one, or less."], "on_the_method": {"known_error": "This sort of defect wasn't checked systematically, but donors' levels deeper than 0.1 eV were 0.3 eV from measured ones on average, and anion vacancies' 0.5 eV."}}, "run_times": {"this_property": ["Our DFT code, r²SCAN single point, 2 runs (6 atoms): 9 s (60 k-points) and 45 s (240 k-points) on 4 vCPUs.", "Our DFT code, r²SCAN single point with band energies, 4 runs (6 atoms, 160 k-points): from 8 s (bands at 20 k-points) to 34 s (bands at 244 k-points) on 4 vCPUs (Intel Xeon), summing to 75 s.", "Our DFT code, HSE06 single point with band energies (6 atoms, 108 k-points, bands at 7 k-points): 2.8 min on 16 vCPUs (Intel Xeon).", "Our DFT code, r²SCAN single point with band energies (6 atoms, 180 k-points, bands at 4 k-points): 12 s on 4 vCPUs (Intel Xeon).", "Our DFT code, r²SCAN DFPT Γ-point phonons, permittivity and Born charges with their ground state (6 atoms, 160 k-points, 1,089-point k-mesh for the density and further k-points of its own for the field's response): 6.4 min on 16 vCPUs (Intel Xeon).", "pydefect, finite-size charge corrections, 19 runs: 1 to 3 s each on 4 vCPUs, summing to 40 s.", "Its runs, timed or not, include those on the perfect crystal, and the semilocal search for the defect's structures."]}}